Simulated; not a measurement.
{"molecule": "RhOCl", "what": "How chlorooxorhodium ionises, takes up an electron and breaks into ions, in the gas", "formula": "ClORh", "about": "Each species is calculated as one molecule in vacuum, in its lowest form found. Molecules are chosen to fill series, and some have never been made.", "series": ["The ions of MOCl, in the gas", "The ions of Rh(O)X, in the gas", "The ions of RhOClₙ, in the gas", "Ions by the loss of O from MOCl, in the gas", "Ions by the loss of O from Rh(O)X, in the gas", "Ions by the loss of O from RhOClₙ, in the gas", "Ions by the loss of Cl from MOCl, in the gas", "Ions by the loss of X from Rh(O)X, in the gas"], "method": {"program": "PySCF 2.15.1, with density fitting. Our own code converges most of its orbitals, by direct minimisation, moves the atoms, and does some of its sums in a faster order.", "structures": "Relaxed in ωB97X-D3(BJ) and def2-TZVP (def2-SVP on C and H past 12 atoms), with core potentials beyond Kr, and with diffuse s and p functions for an anion. Differences of its forces gave the harmonic vibrations. Hirshfeld's charges and spins rest on spherical, spin-restricted Hartree–Fock atoms in their ground configurations, with fractional fillings.", "search": "A neutral's shapes, conformers and spins were searched with the learned potential OrbMol-v2, and then with DFT. Each ion was relaxed in its likely spins, first in def2-SVP, from the neutral's structure, from forms that the potential proposed and, with up to 8 atoms, from stretched and bent ones. It's the lowest form that any start reached, even if its bonds changed. Other isomers weren't searched for, and may lie lower.", "energies": "Differences of single points on those structures, with all electrons and scalar relativity (X2C), in x2c-TZVPPall with diffuse s, p and d functions (on H, x2c-TZVPall with a diffuse s). Each electronic state is the lowest found in ωB97X-D3(BJ), and the other methods start from it. Open shells are unrestricted, and so is a singlet where that was found to lower it. The main method is ωB97M-V, whose VV10 term is added after convergence, and B2GP-PLYP is a double hybrid. Each species has the spin that is lowest in ωB97M-V, unless all three other functionals put another lower. PBE0, and r²SCAN more so, tend to spread a hole or an extra electron too widely, which makes such ions too stable. An anion counts only if it holds its electron, in ωB97M-V and at its own structure, since the energy of one that doesn't depends on the basis.", "CCSD(T)": "On BHandHLYP's determinant of the same state, in x2c-QZVPPall with diffuse s to f functions (on H, x2c-TZVPPall with diffuse s and p). The empty orbitals are cut to the natural ones with fillings over about 10⁻⁴, and MP2 adds the rest. The valence is correlated, with the outer core of groups 1 to 12 and the filled d shell of groups 13 and 14. It isn't extrapolated to a complete basis.", "shared_terms": "Every method's value includes the same spin–orbit shift, from two-component X2C with Boettger's screening, in a split-valence basis, with 30% exact and 70% non-collinear Slater exchange, whose spin part is scaled where a transition metal's spin would otherwise change. In tests that scaling itself lowered a state by up to 0.14 eV (2% of an ionisation energy), and which states had it isn't recorded. The shift can also miss much of a degenerate level's lowering, which matters most in small radicals of heavy metals. Adiabatic values and thresholds are for 0 K, with the same unscaled zero-point energies. Vertical ones have none. An affinity is positive where the anion lies below the neutral.", "neutrals_whose_search_was_refined_in_PBE0-D3(BJ)_in_dft": ["RhCl"]}, "checks_against_measurements": ["On 24 measured vertical ionisation energies of transition metals' compounds (d⁰ and d¹⁰ halides and oxides, metallocenes and two carbonyls), ωB97M-V is off by a mean of 0.22 eV (2.3%), which passes the limit of 5% that was set beforehand, as do its trends. It had no case like this one, so this counts as unchecked.", "On 23 measured adiabatic ionisation energies of transition metals' compounds (small oxides, carbonyls, Cp compounds and three monofluorides), ωB97M-V is off by a mean of 0.22 eV (2.9%), which passes the limit of 5% that was set beforehand, as do its trends. It had no case like this one, so this counts as unchecked.", "On 36 measured adiabatic electron affinities of transition metals' compounds (mostly oxides and carbonyls, with only two halides), ωB97M-V is off by a mean of 0.20 eV (9.8%), which passes the limit of 12% that was set beforehand, as do its trends. It had no case like this one, so this counts as unchecked.", "On 14 measured vertical detachment energies (two thirds of them of metal halides' closed-shell anions), ωB97M-V is off by a mean of 0.13 eV (2.7%), but that is too few to judge. It gave no value for 1 more. Its mean signed error is -2.0%, and its largest is 0.22 eV. Its differences between related molecules are 17% off, and 5 of the 5 that are clearly not zero have the right sign. The other methods' mean errors are PBE0-D3(BJ) 11.1% on 14, r²SCAN-D4 15.0% on 14, B2GP-PLYP-D3(BJ) 5.4% on 14, CCSD(T) 1.2% on 14.", "On 16 measured thresholds of dissociative ionisation (of halomethanes, three hydrides and three carbonyls), ωB97M-V is off by a mean of 0.25 eV (2.1%), which passes the limit of 3% that was set beforehand, as do its trends. It had no case like this one, so this counts as unchecked.", "Vertical affinities and the other thresholds have no check of their own."], "check_of_the_search": "120 of these molecules, of up to 25 atoms, were drawn at random and calculated again from other starts, with twice the search. Of 63 main-group ones, 59 kept their ionisation energies and adiabatic affinity within 0.05 eV (about 0.5% of an ionisation energy), and in 1 a value changed by over 0.2 eV or only one search found the ion. Of 57 with a transition metal, 54 kept their ionisation energies and adiabatic affinity within 0.05 eV (about 0.5% of an ionisation energy), and in none a value changed by over 0.2 eV or only one search found the ion.", "check_in_a_second_code": "Psi4 1.11 repeated ωB97M-V's single points for 56 small molecules drawn at random, from its own first guess and with no search for the electronic state. Of 99 adiabatic ionisation energies and affinities, 88 agree within 0.02 eV (about 0.2% of an ionisation energy, or 1% of an affinity), and 9 differ by over 0.1 eV. In 8 of those Psi4's total energies are the higher, as they would be if it stopped in a higher state. The median difference is 0.3 meV. ", "doubts": ["Some of these results are doubtful; see the notes after them."], "ionisation": {"vertical_ionisation_energy": {"eV": {"ωB97M-V": 10.13, "PBE0-D3(BJ)": 10.02, "r²SCAN-D4": 9.81, "B2GP-PLYP-D3(BJ)": 10.42, "CCSD(T)": 10.05}, "agreement": "They agree on its sign, and span 0.61 eV (6% of ωB97M-V's).", "of_which_eV": {"spin–orbit": -0.05}}, "adiabatic_ionisation_energy": {"eV": {"ωB97M-V": 10.03, "PBE0-D3(BJ)": 9.93, "r²SCAN-D4": 9.77, "B2GP-PLYP-D3(BJ)": 10.2, "CCSD(T)": 9.95}, "agreement": "They agree on its sign, and span 0.43 eV (4% of ωB97M-V's).", "of_which_eV": {"zero-point": 0.0, "spin–orbit": -0.06}}, "the_ion's_relaxation_from_the_neutral's_structure_in_ωB97M-V_eV": -0.1, "the_orbital_that_is_emptied_in_ωB97M-V": {"percent_on": {"Rh 4d": 47, "Rh 5s": 19, "O 2p": 16, "Cl 3p": 15}, "rms_radius_Å": 1.5, "without_that_electron_it_is_a": "doublet"}}, "attachment": {"vertical_electron_affinity": {"eV": {"ωB97M-V": 2.45, "PBE0-D3(BJ)": 2.36, "r²SCAN-D4": 2.38, "B2GP-PLYP-D3(BJ)": 2.31, "CCSD(T)": 2.51}, "agreement": "They agree on its sign, and span 0.20 eV (8% of ωB97M-V's).", "of_which_eV": {"spin–orbit": 0.02}}, "adiabatic_electron_affinity": {"eV": {"ωB97M-V": 3.04, "PBE0-D3(BJ)": 2.91, "r²SCAN-D4": 2.78, "B2GP-PLYP-D3(BJ)": 2.86, "CCSD(T)": 2.94}, "agreement": "They agree on its sign, and span 0.26 eV (9% of ωB97M-V's).", "of_which_eV": {"zero-point": 0.01, "spin–orbit": -0.01}}, "anion's_vertical_detachment_energy": {"eV": {"ωB97M-V": 3.21, "PBE0-D3(BJ)": 3.17, "r²SCAN-D4": 3.07, "B2GP-PLYP-D3(BJ)": 3.22, "CCSD(T)": 3.16}, "agreement": "They agree on its sign, and span 0.15 eV (5% of ωB97M-V's).", "of_which_eV": {"spin–orbit": -0.11}}, "the_ion's_relaxation_from_the_neutral's_structure_in_ωB97M-V_eV": -0.61, "the_extra_electron's_orbital_in_the_relaxed_anion_in_ωB97M-V": {"percent_on": {"Rh 4d": 45, "Rh 5s": 34, "O 2p": 18}, "rms_radius_Å": 1.5, "without_that_electron_it_is_a": "triplet"}}, "breaking": {"a_threshold_is": "The least energy that an electron has to bring, for two parts at rest in their lowest forms. An ion can appear later than that, since no barrier or rate of breaking is calculated, and attachment happens only at the molecule's resonances, which aren't calculated either. A negative threshold means that the step gives out energy. To break a bond into neutrals or an ion pair, an electron usually has to excite the molecule first, which can take several eV more than the energy given. Only the breaks that are listed were calculated, and another, such as one within a ligand or the loss of H2 or HX, may need less.", "breaks": [{"parts": [{"species": "RhCl", "name": "rhodium monochloride", "spins": {"RhCl": "triplet", "RhCl⁺": "quartet", "RhCl⁻": "doublet"}, "in_ωB97M-V_eV": {"adiabatic ionisation energy": 9.02, "adiabatic electron affinity": 1.52}}, {"species": "O", "name": "oxygen atom", "spins": {"O": "triplet", "O⁺": "quartet", "O⁻": "doublet"}, "in_ωB97M-V_eV": {"adiabatic ionisation energy": 13.79, "adiabatic electron affinity": 1.47}}], "thresholds": [{"bond dissociation energy at 0 K": "RhOCl → RhCl + O", "eV": {"ωB97M-V": 3.53, "PBE0-D3(BJ)": 3.72, "r²SCAN-D4": 4.32, "B2GP-PLYP-D3(BJ)": 4.05, "CCSD(T)": 3.96}, "agreement": "They agree on its sign, and span 0.79 eV (22% of ωB97M-V's).", "of_which_eV": {"zero-point": -0.07, "spin–orbit": -0.05}}, {"dissociative ionisation": "e⁻ + RhOCl → RhCl⁺ + O + 2 e⁻", "eV": {"ωB97M-V": 12.55, "PBE0-D3(BJ)": 12.63, "r²SCAN-D4": 13.09, "B2GP-PLYP-D3(BJ)": 13.09, "CCSD(T)": 12.91}, "agreement": "They agree on its sign, and span 0.54 eV (4% of ωB97M-V's).", "of_which_eV": {"zero-point": -0.07, "spin–orbit": -0.09}, "dissociation_energy_of_RhOCl⁺_into_these_in_ωB97M-V_eV": 2.52}, {"dissociative ionisation": "e⁻ + RhOCl → RhCl + O⁺ + 2 e⁻", "eV": {"ωB97M-V": 17.32, "PBE0-D3(BJ)": 17.55, "r²SCAN-D4": 18.0, "B2GP-PLYP-D3(BJ)": 17.69, "CCSD(T)": 17.46}, "agreement": "They agree on its sign, and span 0.68 eV (4% of ωB97M-V's).", "of_which_eV": {"zero-point": -0.07, "spin–orbit": -0.05}, "dissociation_energy_of_RhOCl⁺_into_these_in_ωB97M-V_eV": 7.29}, {"dissociative attachment": "e⁻ + RhOCl → RhCl⁻ + O", "eV": {"ωB97M-V": 2.02, "PBE0-D3(BJ)": 2.23, "r²SCAN-D4": 2.67, "B2GP-PLYP-D3(BJ)": 2.64, "CCSD(T)": 2.38}, "agreement": "They agree on its sign, and span 0.65 eV (32% of ωB97M-V's).", "of_which_eV": {"zero-point": -0.08, "spin–orbit": -0.13}, "dissociation_energy_of_RhOCl⁻_into_these_in_ωB97M-V_eV": 5.05}, {"dissociative attachment": "e⁻ + RhOCl → RhCl + O⁻", "eV": {"ωB97M-V": 2.06, "PBE0-D3(BJ)": 2.36, "r²SCAN-D4": 2.83, "B2GP-PLYP-D3(BJ)": 2.67, "CCSD(T)": 2.56}, "agreement": "They agree on its sign, and span 0.77 eV (37% of ωB97M-V's).", "of_which_eV": {"zero-point": -0.07, "spin–orbit": -0.05}, "dissociation_energy_of_RhOCl⁻_into_these_in_ωB97M-V_eV": 5.1}, {"ion pair": "e⁻ + RhOCl → RhCl⁺ + O⁻ + e⁻", "eV": {"ωB97M-V": 11.08, "PBE0-D3(BJ)": 11.27, "r²SCAN-D4": 11.61, "B2GP-PLYP-D3(BJ)": 11.72, "CCSD(T)": 11.52}, "agreement": "They agree on its sign, and span 0.64 eV (6% of ωB97M-V's).", "of_which_eV": {"zero-point": -0.07, "spin–orbit": -0.09}}]}, {"parts": [{"species": "RhO", "name": "rhodium monoxide", "spins": {"RhO": "quartet", "RhO⁺": "triplet", "RhO⁻": "triplet"}, "in_ωB97M-V_eV": {"adiabatic ionisation energy": 8.6, "adiabatic electron affinity": 1.2}}, {"species": "Cl", "name": "chlorine atom", "spins": {"Cl": "doublet", "Cl⁺": "triplet", "Cl⁻": "singlet"}, "in_ωB97M-V_eV": {"adiabatic ionisation energy": 12.99, "adiabatic electron affinity": 3.59}}], "thresholds": [{"bond dissociation energy at 0 K": "RhOCl → RhO + Cl", "eV": {"ωB97M-V": 3.22, "PBE0-D3(BJ)": 3.27, "r²SCAN-D4": 3.48, "B2GP-PLYP-D3(BJ)": 3.25, "CCSD(T)": 3.31}, "agreement": "They agree on its sign, and span 0.26 eV (8% of ωB97M-V's).", "of_which_eV": {"zero-point": -0.04, "spin–orbit": -0.03}}, {"dissociative ionisation": "e⁻ + RhOCl → RhO⁺ + Cl + 2 e⁻", "eV": {"ωB97M-V": 11.82, "PBE0-D3(BJ)": 12.01, "r²SCAN-D4": 12.32, "B2GP-PLYP-D3(BJ)": 11.94, "CCSD(T)": 11.95}, "agreement": "They agree on its sign, and span 0.50 eV (4% of ωB97M-V's).", "of_which_eV": {"zero-point": -0.03, "spin–orbit": -0.04}, "dissociation_energy_of_RhOCl⁺_into_these_in_ωB97M-V_eV": 1.79}, {"dissociative ionisation": "e⁻ + RhOCl → RhO + Cl⁺ + 2 e⁻", "eV": {"ωB97M-V": 16.2, "PBE0-D3(BJ)": 16.24, "r²SCAN-D4": 16.51, "B2GP-PLYP-D3(BJ)": 16.14, "CCSD(T)": 16.21}, "agreement": "They agree on its sign, and span 0.37 eV (2% of ωB97M-V's).", "of_which_eV": {"zero-point": -0.04, "spin–orbit": 0.0}, "dissociation_energy_of_RhOCl⁺_into_these_in_ωB97M-V_eV": 6.17}, {"dissociative attachment": "e⁻ + RhOCl → RhO⁻ + Cl", "eV": {"ωB97M-V": 2.02, "PBE0-D3(BJ)": 1.96, "r²SCAN-D4": 1.95, "B2GP-PLYP-D3(BJ)": 1.81, "CCSD(T)": 1.75}, "agreement": "They agree on its sign, and span 0.27 eV (13% of ωB97M-V's).", "of_which_eV": {"zero-point": -0.04, "spin–orbit": -0.04}, "dissociation_energy_of_RhOCl⁻_into_these_in_ωB97M-V_eV": 5.05}, {"dissociative attachment": "e⁻ + RhOCl → RhO + Cl⁻", "eV": {"ωB97M-V": -0.37, "PBE0-D3(BJ)": -0.25, "r²SCAN-D4": -0.09, "B2GP-PLYP-D3(BJ)": -0.25, "CCSD(T)": -0.21}, "agreement": "They agree on its sign, and span 0.28 eV (76% of ωB97M-V's).", "of_which_eV": {"zero-point": -0.04, "spin–orbit": 0.01}, "dissociation_energy_of_RhOCl⁻_into_these_in_ωB97M-V_eV": 2.67}, {"ion pair": "e⁻ + RhOCl → RhO⁺ + Cl⁻ + e⁻", "eV": {"ωB97M-V": 8.23, "PBE0-D3(BJ)": 8.49, "r²SCAN-D4": 8.75, "B2GP-PLYP-D3(BJ)": 8.43, "CCSD(T)": 8.43}, "agreement": "They agree on its sign, and span 0.52 eV (6% of ωB97M-V's).", "of_which_eV": {"zero-point": -0.03, "spin–orbit": 0.0}}]}], "notes": ["In ωB97M-V the lowest dissociative ionisation here is e⁻ + RhOCl → RhO⁺ + Cl + 2 e⁻, at 11.82 eV. It's the lowest in the other methods too.", "In ωB97M-V the lowest dissociative attachment here is e⁻ + RhOCl → RhO + Cl⁻, at -0.37 eV. It's the lowest in the other methods too."]}, "structures": [{"species": "RhOCl", "spin": "triplet", "⟨S²⟩_in_ωB97M-V": 2.01, "spins_relaxed": ["singlet", "triplet", "quintet"], "electronic_energies_of_other_low_spins_over_this_one_eV": {"singlet": {"ωB97M-V": 0.26, "PBE0-D3(BJ)": 0.23, "r²SCAN-D4": 0.19, "B2GP-PLYP-D3(BJ)": 0.42, "note": "This is a mixture of spins (⟨S²⟩ is 1.01 in ωB97M-V), so the pure singlet's gap may differ much. It's probably about twice as large."}, "quintet": {"ωB97M-V": 0.51, "PBE0-D3(BJ)": 0.39, "r²SCAN-D4": 0.33, "B2GP-PLYP-D3(BJ)": 0.72}}, "starts_relaxed": {"by the learned potential": 30, "by DFT": 15}, "in_ωB97X-D3(BJ)": {"parts": [{"part": "Rh", "count": 1, "Hirshfeld_charge_e": 0.53, "Hirshfeld_spin": 1.29}, {"part": "O", "count": 1, "distances_Å": {"Rh–O": 1.649}, "Hirshfeld_charge_e": -0.25, "Hirshfeld_spin": 0.66}, {"part": "Cl", "count": 1, "distances_Å": {"Rh–Cl": 2.216}, "Hirshfeld_charge_e": -0.27, "Hirshfeld_spin": 0.06}], "angles_degrees": {"Cl–Rh–O": [132]}, "zero_point_energy_eV": 0.095, "harmonic_wavenumbers_cm⁻¹": "120 393 1016", "atoms_Å": "Rh 0.000 0.000 0.000; O 1.201 -0.789 0.808; Cl -2.117 -0.523 -0.391"}}, {"species": "RhOCl⁺", "spin": "doublet", "⟨S²⟩_in_ωB97M-V": 0.81, "spins_relaxed": ["doublet", "quartet", "sextet"], "electronic_energies_of_other_low_spins_over_this_one_eV": {"quartet": {"ωB97M-V": 0.12, "PBE0-D3(BJ)": 0.02, "r²SCAN-D4": -0.08, "B2GP-PLYP-D3(BJ)": 0.05}}, "starts_relaxed": {"by the learned potential": 60, "by DFT": 18}, "in_ωB97X-D3(BJ)": {"parts": [{"part": "Rh", "count": 1, "Hirshfeld_charge_e": 1.0, "Hirshfeld_spin": 0.38}, {"part": "O", "count": 1, "distances_Å": {"Rh–O": 1.616}, "Hirshfeld_charge_e": -0.03, "Hirshfeld_spin": 0.67}, {"part": "Cl", "count": 1, "distances_Å": {"Rh–Cl": 2.136}, "Hirshfeld_charge_e": 0.03, "Hirshfeld_spin": -0.04}], "angles_degrees": {"Cl–Rh–O": [132]}, "zero_point_energy_eV": 0.097, "harmonic_wavenumbers_cm⁻¹": "128 465 979", "atoms_Å": "Rh 0.000 0.000 0.000; O 1.168 -0.913 0.644; Cl -1.976 -0.476 -0.656"}}, {"species": "RhOCl⁻", "spin": "quartet", "⟨S²⟩_in_ωB97M-V": 3.77, "spins_relaxed": ["doublet", "quartet", "sextet"], "electronic_energies_of_other_low_spins_over_this_one_eV": {"doublet": {"ωB97M-V": 0.34, "PBE0-D3(BJ)": 0.26, "r²SCAN-D4": 0.16, "B2GP-PLYP-D3(BJ)": 0.32, "note": "This is a mixture of spins (⟨S²⟩ is 1.77 in ωB97M-V), so the pure doublet's gap may differ much."}}, "starts_relaxed": {"by the learned potential": 44, "by DFT": 17}, "in_ωB97X-D3(BJ)": {"parts": [{"part": "Rh", "count": 1, "Hirshfeld_charge_e": 0.07, "Hirshfeld_spin": 2.1}, {"part": "O", "count": 1, "distances_Å": {"Rh–O": 1.738}, "Hirshfeld_charge_e": -0.53, "Hirshfeld_spin": 0.79}, {"part": "Cl", "count": 1, "distances_Å": {"Rh–Cl": 2.379}, "Hirshfeld_charge_e": -0.54, "Hirshfeld_spin": 0.1}], "angles_degrees": {"Cl–Rh–O": [180]}, "zero_point_energy_eV": 0.086, "harmonic_wavenumbers_cm⁻¹": "119 121 291 855", "atoms_Å": "Rh 0.000 0.000 0.000; O 0.954 -1.438 0.210; Cl -1.304 1.968 -0.288"}}], "notes_on_the_results": {"doubts": ["ωB97M-V is 0.50 eV from CCSD(T) for e⁻ + RhOCl → RhCl + O⁻ (and over 0.35 eV for 4 more thresholds), so the main value is unsure.", "CCSD(T) is unsure, since its triples move it by 0.85 eV for e⁻ + RhOCl → RhCl + O⁺ + 2 e⁻ (and over 0.6 eV for 4 more thresholds).", "The methods disagree on the spin of RhOCl⁺: the quartet is lower in r²SCAN-D4, by up to 0.08 eV. The relaxed RhOCl⁺ is taken as the doublet in every method.", "In the reference determinant of CCSD(T), RhOCl⁺ is a mixture of spins (⟨S²⟩ is 1.16, against 0.75 for a pure doublet), which makes CCSD(T) and B2GP-PLYP-D3(BJ) less sure.", "In ωB97M-V, RhCl⁻ is a mixture of spins (⟨S²⟩ is 1.00, against 0.75 for a pure doublet), and no energy is corrected for that.", "In the reference determinant of CCSD(T), RhO⁻ is a mixture of spins (⟨S²⟩ is 2.23, against 2.00 for a pure triplet), which makes CCSD(T) less sure.", "In ωB97M-V, RhOCl⁺ at the neutral's structure is a mixture of spins (⟨S²⟩ is 0.91, against 0.75 for a pure doublet), and no energy is corrected for that.", "In the reference determinant of CCSD(T), RhOCl⁻ at the neutral's structure is a mixture of spins (⟨S²⟩ is 1.11, against 0.75 for a pure doublet), which makes CCSD(T) and B2GP-PLYP-D3(BJ) less sure."]}, "run_times": ["search over shapes, conformers and spins, with the learned potential OrbMol-v2, 2 runs (2 to 3 atoms): 12 to 15 s each on 4 vCPUs (AMD EPYC).", "ωB97X-D3(BJ) relaxations of a neutral species, with its vibrations, and its single points in four functionals and with spin–orbit coupling, and its ions at that structure, its Hartree–Fock orbitals and its dipole in small fields, in PySCF, 5 runs (1 to 3 atoms): 20 to 936 s each on 4 vCPUs (AMD EPYC).", "CCSD(T) in a quadruple-zeta basis, in PySCF, 12 runs (2 to 3 atoms): 45 to 542 s each on 8 vCPUs (AMD EPYC, Intel Xeon).", "search over the ions' shapes, conformers and spins, with the learned potential OrbMol-v2 (3 atoms): 25 s on 4 vCPUs (AMD EPYC).", "ωB97X-D3(BJ) relaxations of a cation, with its vibrations, and its single points in four functionals and with spin–orbit coupling, in PySCF, 5 runs (1 to 3 atoms): 7 to 429 s each on 4 vCPUs (AMD EPYC).", "ωB97X-D3(BJ) relaxations of an anion, with its vibrations, and its single points in four functionals and with spin–orbit coupling, in PySCF, 5 runs (1 to 3 atoms): 10 to 505 s each on 4 vCPUs (AMD EPYC).", "CCSD(T) in a quadruple-zeta basis, in PySCF, 6 runs (1 atoms): 5 to 10 s each on 4 vCPUs (AMD EPYC)."]}